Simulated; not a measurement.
{"formula": "BaFe2Se3", "space_group": "Pmc2_1", "property": "a calculation that gave no result", "of": {"calculation": "the electrons' response", "settings": {"functional": "hse06"}}, "method": {"name": "the electrons' response in HSE06, for the crystal as relaxed in r²SCAN+rVV10", "program": "dft"}, "notes": ["The remaining notes are on the crystal's structure and ground state.", "Without a U, the gap in r²SCAN+rVV10 of a compound with moments on an open d shell can be several times too narrow.", "r²SCAN+rVV10 can choose the wrong magnetic order, or give one to a crystal that really has none."], "structure": {"cell": {"a": 5.374, "b": 9.146, "c": 12.08}, "sites": [["Ba", "2a", 0, 0.2239, 0], ["Ba", "2b", 0.5, 0.2711, 0.3681], ["Fe", "4c", 0.2638, 0.1114, 0.6797], ["Fe", "4c", 0.2647, 0.3971, 0.6956], ["Se", "2a", 0, 0.0608, 0.2775], ["Se", "2a", 0, 0.2676, 0.5656], ["Se", "2a", 0, 0.4838, 0.3292], ["Se", "2b", 0.5, 0.0115, 0.0403], ["Se", "2b", 0.5, 0.2396, 0.8267], ["Se", "2b", 0.5, 0.4248, 0.093]], "relaxed_in": "r²SCAN+rVV10", "starting_structure": "a measured one from the Crystallography Open Database"}, "ground_state": {"method": "r²SCAN+rVV10", "program": "dft", "energy_above_hull_meV_per_atom": 0, "magnetic_order": "antiferromagnetic"}, "notes_on_the_results": {"notes": ["The electrons, or their response, did not reach self-consistency.", "The remaining notes are on the crystal's structure and ground state.", "The crystal's relaxation began in space group Pnma with 24 atoms in the primitive cell, and didn't keep that symmetry."]}, "run_times": {"this_calculation": ["HSE06 single point (48 atoms, 8 k-points, spin-polarised): 5.3 min on 16 vCPUs (Intel Xeon).", "HSE06 DFPT permittivity and Born charges with their ground state, stopped by an error, 2 runs (48 atoms, 8 k-points, spin-polarised): 5.1 to 5.8 h each on 32 vCPUs (Intel Xeon).", "Together these used 350 vCPU-hours."]}}